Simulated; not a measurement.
{"material": "amorphous Ti₀.₇Ta₀.₃O₁.₅₆N₀.₃₉ on GaSb", "family": "amorphous insulators on silicon, germanium and other cubic channels", "design": {"channel": "GaSb", "host": "Ti", "guest": "Ta", "share": 0.3, "nitrogen": 0.2}, "what": "one periodic stack of amorphous Ti₀.₇Ta₀.₃O₁.₅₆N₀.₃₉ and GaSb(001), with two interfaces", "formula": "Ga48Ta16Ti37N22O93Sb40", "method": "A stack is periodic, with two abrupt interfaces on GaSb(001), and has no native oxide, interlayer, hydrogen or fixed charge. Both of the channel's faces end in Ga. The insulator has just enough extra anions to take the electrons of the faces' cut bonds. The insulator was melted and quenched between the faces by the learned potential PET-MAD, with every mass set to 25 u, under restraints that keep the channel whole, its back bonds free of anions, the anions apart and the film unpolarised. Then r²SCAN relaxed it for up to about eight steps at one k-point, with the channel's inner planes held, and lined up the two sides by the potentials at their atoms. The insulator's edges are medians over 6 cells of the glass alone, which PET-MAD quenched and r²SCAN relaxed. They are from PBE0 with 1/ε∞ of exact exchange, in one snapshot of PET-MAD's zero-point and 300 K vibrations. The channel's edges are HSE06's at r²SCAN's lattice, with the valence edge raised as spin–orbit coupling raises r²SCAN's. The code is our DFT code, but for the channel's lattice and spin–orbit shift and the glass's ε∞, which are VASP's.", "check_against_measurements": {"summary": "This method failed its check, against internal photoemission from one group on 12 channels and photoemission from seven groups on silicon. Between channels, a change in the insulator's conduction edge over the channel's valence edge was 0.68 eV off (root mean square), where 0.5 was allowed and predicting no change gives 0.70. A change of insulator was 0.69 eV off for electrons, against 0.64, and 0.87 for holes, against 0.92. Without silica, both were about twice as far off as predicting no change. Against internal photoemission, the conduction edges of insulators other than silica lay 0.5 eV too low on silicon, on average, and 0.5 eV too high on germanium. Barriers for holes were 0.7 eV too high on average, and Al₂O₃'s and HfO₂'s on silicon 0.9 to 2.3 eV too high. Nine of the alloy channels weren't compared, SiGe among them. The channel's gap, which the barrier for electrons subtracts, is unchecked, as are the density, the permittivity and the bonds.", "properties": {}}, "caveats": ["The potential feels no long-range field, and it sets where the ions near the interface end up, and so the interface's dipole. Melting eight pairs again in r²SCAN moved their mean barriers by up to 0.7 eV, and the standard errors leave that out.", "A stack has a gap if r²SCAN gives it over 0.3 eV at its one k-point. The others are averaged in, and the mean is unsound if they are the majority.", "By our own rule, a cell is partly crystallised if its cations' strongest Bragg peak is over half a perfect crystal's. Glassy ones have 0.15 to 0.4 of it, and some lie between.", "The hybrid's gaps of these glasses can miss those of real films by about 2 eV either way. Silica's is 9.9 eV against a measured 8.9 (Afanas'ev and Stesmans, 2000)."], "this_stack": {"electron_barrier_ev": 0.164, "hole_barrier_ev": 3.081, "r2scan_gap_at_one_k_point_ev": 0.486}, "mean_of_all_stacks": {"electron_barrier_ev": 0.608, "hole_barrier_ev": 2.64, "percent_with_a_gap": 100.0}, "partly_crystallised": false, "strongest_bragg_peak_of_the_cations": 0.166, "mean_atom_of_the_channel_faces": {"bonds_to_insulator_anions": 2.188, "bonds_to_insulator_cations": 0.312, "bonds_along_the_face": 0.0, "share_with_under_four_bonds": 0.0}, "largest_force_left_ev_angstrom": 0.109, "quench_ps": 13.8, "structure_from_learned_potential": {"lattice_angstrom": [[12.272, 0.0, 0.0], [0.0, 12.272, 0.0], [0.0, 0.0, 33.256]], "sites_fractional": [["Ga", 0.993, 0.0309, 0.4728], ["Ga", 0.208, 0.2268, 0.4635], ["Ga", 0.9727, 0.4911, 0.4684], ["Ga", 0.2438, 0.7455, 0.4469], ["Ga", 0.4722, 0.0072, 0.4695], ["Ga", 0.7833, 0.2838, 0.4638], ["Ga", 0.5628, 0.5309, 0.4625], ["Ga", 0.7226, 0.7624, 0.4525], ["Sb", 0.115, 0.3815, 0.4186], ["Sb", 0.3595, 0.1269, 0.4171], ["Sb", 0.1094, 0.8875, 0.4165], ["Sb", 0.386, 0.6108, 0.4154], ["Sb", 0.633, 0.3766, 0.4144], ["Sb", 0.8759, 0.1316, 0.4152], ["Sb", 0.5969, 0.8901, 0.4118], ["Sb", 0.8759, 0.6351, 0.4179], ["Ga", 0.0024, 0.2531, 0.3693], ["Ga", 0.245, 0.9969, 0.3696], ["Ga", 0.001, 0.7532, 0.3697], ["Ga", 0.2496, 0.4969, 0.3707], ["Ga", 0.4966, 0.2487, 0.371], ["Ga", 0.7455, 0.0019, 0.3702], ["Ga", 0.4945, 0.7443, 0.3682], ["Ga", 0.7556, 0.5052, 0.3697], ["Sb", 0.125, 0.125, 0.3229], ["Sb", 0.375, 0.375, 0.3229], ["Sb", 0.125, 0.625, 0.3229], ["Sb", 0.375, 0.875, 0.3229], ["Sb", 0.625, 0.125, 0.3229], ["Sb", 0.875, 0.375, 0.3229], ["Sb", 0.625, 0.625, 0.3229], ["Sb", 0.875, 0.875, 0.3229], ["Ga", 0.0, 0.0, 0.2768], ["Ga", 0.25, 0.25, 0.2768], ["Ga", 0.0, 0.5, 0.2768], ["Ga", 0.25, 0.75, 0.2768], ["Ga", 0.5, 0.0, 0.2768], ["Ga", 0.75, 0.25, 0.2768], ["Ga", 0.5, 0.5, 0.2768], ["Ga", 0.75, 0.75, 0.2768], ["Sb", 0.125, 0.375, 0.2306], ["Sb", 0.375, 0.125, 0.2306], ["Sb", 0.125, 0.875, 0.2306], ["Sb", 0.375, 0.625, 0.2306], ["Sb", 0.625, 0.375, 0.2306], ["Sb", 0.875, 0.125, 0.2306], ["Sb", 0.625, 0.875, 0.2306], ["Sb", 0.875, 0.625, 0.2306], ["Ga", 0.0, 0.25, 0.1845], ["Ga", 0.25, 0.0, 0.1845], ["Ga", 0.0, 0.75, 0.1845], ["Ga", 0.25, 0.5, 0.1845], ["Ga", 0.5, 0.25, 0.1845], ["Ga", 0.75, 0.0, 0.1845], ["Ga", 0.5, 0.75, 0.1845], ["Ga", 0.75, 0.5, 0.1845], ["Sb", 0.125, 0.125, 0.1384], ["Sb", 0.375, 0.375, 0.1384], ["Sb", 0.125, 0.625, 0.1384], ["Sb", 0.375, 0.875, 0.1384], ["Sb", 0.625, 0.125, 0.1384], ["Sb", 0.875, 0.375, 0.1384], ["Sb", 0.625, 0.625, 0.1384], ["Sb", 0.875, 0.875, 0.1384], ["Ga", 0.0039, 0.9986, 0.0902], ["Ga", 0.2519, 0.2445, 0.0903], ["Ga", 0.0019, 0.5024, 0.0897], ["Ga", 0.244, 0.7546, 0.0916], ["Ga", 0.5079, 0.997, 0.0911], ["Ga", 0.7445, 0.2524, 0.0903], ["Ga", 0.5037, 0.4955, 0.0927], ["Ga", 0.7481, 0.7525, 0.0908], ["Sb", 0.1258, 0.3717, 0.0423], ["Sb", 0.3794, 0.118, 0.0456], ["Sb", 0.1129, 0.8642, 0.0426], ["Sb", 0.3755, 0.6229, 0.0513], ["Sb", 0.6124, 0.3696, 0.0432], ["Sb", 0.8681, 0.1202, 0.0454], ["Sb", 0.6128, 0.8591, 0.0424], ["Sb", 0.8895, 0.6459, 0.0445], ["Ga", 0.9677, 0.2686, 0.0008], ["Ga", 0.2756, 0.9516, 0.0021], ["Ga", 0.9614, 0.7773, 0.9783], ["Ga", 0.2797, 0.4814, 0.0018], ["Ga", 0.4545, 0.2691, 0.9915], ["Ga", 0.7658, 0.9664, 0.0018], ["Ga", 0.4663, 0.7254, 0.9885], ["Ga", 0.7621, 0.5013, 0.0121], ["Ti", 0.8155, 0.7123, 0.6002], ["N", 0.7783, 0.6276, 0.6432], ["Ti", 0.0371, 0.5447, 0.6142], ["O", 0.6955, 0.4286, 0.6697], ["Ti", 0.0213, 0.4946, 0.868], ["O", 0.6906, 0.8123, 0.5921], ["O", 0.7323, 0.0071, 0.7486], ["Ti", 0.7486, 0.937, 0.6129], ["O", 0.0765, 0.106, 0.8867], ["N", 0.6121, 0.032, 0.8741], ["N", 0.26, 0.2163, 0.5193], ["O", 0.4794, 0.1747, 0.9472], ["Ta", 0.6504, 0.7266, 0.5313], ["Ti", 0.2341, 0.7159, 0.9459], ["O", 0.7512, 0.0365, 0.5696], ["O", 0.2213, 0.9504, 0.8881], ["O", 0.9781, 0.1828, 0.5572], ["Ti", 0.3752, 0.3312, 0.5259], ["Ta", 0.6462, 0.0593, 0.7066], ["Ti", 0.222, 0.3358, 0.7637], ["Ti", 0.3538, 0.8988, 0.876], ["O", 0.5268, 0.4141, 0.9079], ["O", 0.5363, 0.0007, 0.8004], ["Ti", 0.0916, 0.9734, 0.8609], ["Ti", 0.9553, 0.2652, 0.7875], ["Ti", 0.6245, 0.5323, 0.7774], ["O", 0.6054, 0.4609, 0.5133], ["O", 0.1668, 0.6554, 0.4806], ["Ta", 0.6014, 0.9209, 0.9177], ["O", 0.516, 0.8166, 0.5354], ["N", 0.8351, 0.1084, 0.8953], ["Ti", 0.5467, 0.6816, 0.9042], ["Ti", 0.2211, 0.7151, 0.8465], ["N", 0.6923, 0.4294, 0.586], ["Ta", 0.8206, 0.3862, 0.9401], ["O", 0.2903, 0.2164, 0.9024], ["O", 0.5511, 0.9171, 0.7064], ["O", 0.9188, 0.6278, 0.8642], ["Ta", 0.8611, 0.9934, 0.7833], ["Ti", 0.9983, 0.8054, 0.6427], ["O", 0.1184, 0.8985, 0.6402], ["Ta", 0.2526, 0.9172, 0.7817], ["O", 0.152, 0.8278, 0.7546], ["N", 0.7297, 0.262, 0.5211], ["O", 0.082, 0.157, 0.4814], ["O", 0.2757, 0.6114, 0.8119], ["O", 0.3133, 0.0332, 0.7486], ["O", 0.9555, 0.735, 0.6886], ["O", 0.8818, 0.9018, 0.9792], ["O", 0.57, 0.7927, 0.9487], ["Ti", 0.0338, 0.7703, 0.7812], ["N", 0.4806, 0.6113, 0.9487], ["Ti", 0.6103, 0.8929, 0.824], ["Ti", 0.3408, 0.1117, 0.5487], ["Ti", 0.8114, 0.5994, 0.9089], ["O", 0.276, 0.0532, 0.9614], ["Ta", 0.5464, 0.4954, 0.589], ["Ti", 0.3542, 0.7434, 0.7013], ["O", 0.3258, 0.8064, 0.9786], ["O", 0.8497, 0.0658, 0.5026], ["Ti", 0.5807, 0.5235, 0.693], ["O", 0.9812, 0.688, 0.606], ["O", 0.3677, 0.4169, 0.7854], ["O", 0.9834, 0.4476, 0.8152], ["Ti", 0.8048, 0.3815, 0.6233], ["N", 0.736, 0.8451, 0.504], ["O", 0.804, 0.2462, 0.601], ["Ta", 0.4006, 0.9844, 0.7055], ["O", 0.3948, 0.0614, 0.8608], ["O", 0.6984, 0.0224, 0.6562], ["O", 0.4539, 0.612, 0.8681], ["Ti", 0.4578, 0.3181, 0.7593], ["O", 0.6713, 0.0282, 0.9531], ["O", 0.7106, 0.2713, 0.9415], ["O", 0.3038, 0.6829, 0.5414], ["Ta", 0.2474, 0.967, 0.6226], ["N", 0.0875, 0.3529, 0.8821], ["N", 0.5753, 0.4224, 0.7372], ["O", 0.6148, 0.2315, 0.8654], ["O", 0.6172, 0.8011, 0.781], ["O", 0.0597, 0.989, 0.5229], ["O", 0.9464, 0.002, 0.8315], ["O", 0.4993, 0.1106, 0.7086], ["O", 0.3454, 0.8594, 0.6671], ["Ti", 0.6059, 0.768, 0.7275], ["Ti", 0.8321, 0.1708, 0.5554], ["N", 0.0876, 0.7882, 0.836], ["Ti", 0.3691, 0.0992, 0.9247], ["O", 0.8456, 0.3553, 0.7638], ["O", 0.3385, 0.8266, 0.4784], ["N", 0.0881, 0.7476, 0.9439], ["Ti", 0.8987, 0.5178, 0.7764], ["O", 0.9325, 0.4781, 0.9136], ["Ta", 0.4073, 0.5377, 0.8221], ["O", 0.9477, 0.2677, 0.9428], ["N", 0.0082, 0.6305, 0.762], ["N", 0.6297, 0.6585, 0.4808], ["O", 0.4409, 0.9532, 0.9221], ["Ta", 0.769, 0.3483, 0.7119], ["O", 0.3735, 0.8429, 0.7416], ["O", 0.9286, 0.8708, 0.7631], ["Ti", 0.7246, 0.9925, 0.5134], ["O", 0.8566, 0.5165, 0.7188], ["O", 0.2306, 0.664, 0.7046], ["O", 0.5576, 0.6332, 0.5686], ["O", 0.76, 0.9368, 0.8245], ["O", 0.86, 0.3782, 0.9981], ["O", 0.158, 0.0057, 0.8113], ["O", 0.7579, 0.4156, 0.8833], ["O", 0.1743, 0.4656, 0.7409], ["Ta", 0.6915, 0.1434, 0.9097], ["O", 0.885, 0.7107, 0.9318], ["O", 0.5083, 0.51, 0.643], ["N", 0.3791, 0.3928, 0.9727], ["N", 0.2139, 0.0752, 0.5832], ["O", 0.4742, 0.3016, 0.4867], ["Ta", 0.367, 0.8202, 0.5335], ["N", 0.8761, 0.8669, 0.6223], ["O", 0.4987, 0.2206, 0.7951], ["O", 0.069, 0.5379, 0.6669], ["O", 0.051, 0.5062, 0.5146], ["O", 0.155, 0.5472, 0.5828], ["O", 0.1229, 0.6083, 0.8766], ["O", 0.2965, 0.7538, 0.8955], ["Ti", 0.7338, 0.4219, 0.5309], ["Ti", 0.4068, 0.4879, 0.9298], ["Ti", 0.8458, 0.9611, 0.877], ["O", 0.8694, 0.3186, 0.6742], ["O", 0.6991, 0.2092, 0.7125], ["O", 0.237, 0.2793, 0.8166], ["O", 0.9249, 0.4486, 0.6035], ["Ti", 0.988, 0.2189, 0.8905], ["Ta", 0.2353, 0.3226, 0.8696], ["O", 0.4978, 0.6123, 0.7846], ["O", 0.4886, 0.6775, 0.6984], ["O", 0.9337, 0.2405, 0.8399], ["N", 0.3189, 0.8384, 0.8248], ["Ti", 0.1132, 0.5801, 0.7179], ["O", 0.258, 0.5688, 0.9538], ["N", 0.6673, 0.6167, 0.7263], ["O", 0.5635, 0.4479, 0.8233], ["O", 0.7433, 0.8705, 0.8997], ["O", 0.3269, 0.0543, 0.6611], ["O", 0.3199, 0.878, 0.5855], ["Ti", 0.0099, 0.7317, 0.8922], ["O", 0.9757, 0.8899, 0.8919], ["N", 0.5973, 0.0704, 0.4949], ["O", 0.3312, 0.2754, 0.7337], ["O", 0.909, 0.1321, 0.7667], ["O", 0.3807, 0.9926, 0.5177], ["Ti", 0.6199, 0.3833, 0.8698], ["O", 0.0842, 0.2751, 0.7622], ["O", 0.2832, 0.4522, 0.5082], ["O", 0.5335, 0.8256, 0.869], ["O", 0.7676, 0.5557, 0.7956], ["Ti", 0.5161, 0.1137, 0.837], ["Ta", 0.1927, 0.5641, 0.5249], ["Ti", 0.5701, 0.2105, 0.5157], ["N", 0.4596, 0.2044, 0.5546], ["N", 0.7546, 0.5213, 0.9553], ["Ti", 0.1047, 0.1186, 0.5391], ["O", 0.6773, 0.6367, 0.8878], ["O", 0.4276, 0.4236, 0.5671], ["O", 0.846, 0.4167, 0.487], ["Ta", 0.8132, 0.6605, 0.6959], ["O", 0.7785, 0.644, 0.553], ["O", 0.3284, 0.4466, 0.8718], ["O", 0.7354, 0.7994, 0.7041]]}, "structure_after_r2scan": {"lattice_angstrom": [[12.272, 0.0, 0.0], [0.0, 12.272, 0.0], [0.0, 0.0, 33.256]], "sites_fractional": [["Ga", 0.0056, 0.0238, 0.4707], ["Ga", 0.2196, 0.2206, 0.4621], ["Ga", 0.9813, 0.4848, 0.4688], ["Ga", 0.2383, 0.7366, 0.4483], ["Ga", 0.4888, 0.0018, 0.4679], ["Ga", 0.788, 0.2798, 0.4619], ["Ga", 0.566, 0.5228, 0.462], ["Ga", 0.7331, 0.7543, 0.452], ["Sb", 0.1208, 0.3766, 0.4194], ["Sb", 0.3687, 0.1215, 0.4172], ["Sb", 0.1113, 0.8815, 0.416], ["Sb", 0.3898, 0.6125, 0.4172], ["Sb", 0.6373, 0.372, 0.4138], ["Sb", 0.8818, 0.1292, 0.4156], ["Sb", 0.6045, 0.8818, 0.4124], ["Sb", 0.8837, 0.6306, 0.4184], ["Ga", 0.0045, 0.2542, 0.3689], ["Ga", 0.2469, 0.997, 0.3696], ["Ga", 0.0001, 0.7518, 0.3685], ["Ga", 0.2515, 0.4979, 0.3712], ["Ga", 0.4969, 0.2481, 0.3704], ["Ga", 0.7471, 0.0032, 0.3703], ["Ga", 0.4944, 0.7439, 0.3676], ["Ga", 0.7579, 0.5059, 0.3696], ["Sb", 0.125, 0.125, 0.3229], ["Sb", 0.375, 0.375, 0.3229], ["Sb", 0.125, 0.625, 0.3229], ["Sb", 0.375, 0.875, 0.3229], ["Sb", 0.625, 0.125, 0.3229], ["Sb", 0.875, 0.375, 0.3229], ["Sb", 0.625, 0.625, 0.3229], ["Sb", 0.875, 0.875, 0.3229], ["Ga", 0.0, 0.0, 0.2768], ["Ga", 0.25, 0.25, 0.2768], ["Ga", 0.0, 0.5, 0.2768], ["Ga", 0.25, 0.75, 0.2768], ["Ga", 0.5, 0.0, 0.2768], ["Ga", 0.75, 0.25, 0.2768], ["Ga", 0.5, 0.5, 0.2768], ["Ga", 0.75, 0.75, 0.2768], ["Sb", 0.125, 0.375, 0.2306], ["Sb", 0.375, 0.125, 0.2306], ["Sb", 0.125, 0.875, 0.2306], ["Sb", 0.375, 0.625, 0.2306], ["Sb", 0.625, 0.375, 0.2306], ["Sb", 0.875, 0.125, 0.2306], ["Sb", 0.625, 0.875, 0.2306], ["Sb", 0.875, 0.625, 0.2306], ["Ga", 0.0, 0.25, 0.1845], ["Ga", 0.25, 0.0, 0.1845], ["Ga", 0.0, 0.75, 0.1845], ["Ga", 0.25, 0.5, 0.1845], ["Ga", 0.5, 0.25, 0.1845], ["Ga", 0.75, 0.0, 0.1845], ["Ga", 0.5, 0.75, 0.1845], ["Ga", 0.75, 0.5, 0.1845], ["Sb", 0.125, 0.125, 0.1384], ["Sb", 0.375, 0.375, 0.1384], ["Sb", 0.125, 0.625, 0.1384], ["Sb", 0.375, 0.875, 0.1384], ["Sb", 0.625, 0.125, 0.1384], ["Sb", 0.875, 0.375, 0.1384], ["Sb", 0.625, 0.625, 0.1384], ["Sb", 0.875, 0.875, 0.1384], ["Ga", 0.002, 0.0006, 0.0913], ["Ga", 0.2511, 0.2443, 0.0906], ["Ga", 0.0036, 0.5006, 0.0902], ["Ga", 0.2446, 0.7533, 0.0923], ["Ga", 0.5078, 0.9967, 0.0916], ["Ga", 0.7453, 0.2518, 0.0911], ["Ga", 0.5037, 0.4952, 0.0935], ["Ga", 0.7498, 0.7503, 0.0913], ["Sb", 0.1269, 0.3705, 0.0415], ["Sb", 0.3811, 0.1183, 0.0459], ["Sb", 0.1156, 0.8684, 0.0439], ["Sb", 0.375, 0.6216, 0.0518], ["Sb", 0.613, 0.3684, 0.0438], ["Sb", 0.8695, 0.1223, 0.0457], ["Sb", 0.6136, 0.8583, 0.0425], ["Sb", 0.8907, 0.6431, 0.0449], ["Ga", 0.9698, 0.2673, 0.0002], ["Ga", 0.279, 0.9545, 0.0038], ["Ga", 0.9734, 0.7844, 0.9846], ["Ga", 0.2812, 0.4807, 0.003], ["Ga", 0.4612, 0.2699, 0.9935], ["Ga", 0.772, 0.965, 0.0052], ["Ga", 0.4714, 0.727, 0.9909], ["Ga", 0.7641, 0.4974, 0.0139], ["Ti", 0.8157, 0.7111, 0.602], ["N", 0.7768, 0.6281, 0.6466], ["Ti", 0.0405, 0.5388, 0.6152], ["O", 0.712, 0.4149, 0.6691], ["Ti", 0.0268, 0.5036, 0.8719], ["O", 0.6919, 0.8123, 0.5944], ["O", 0.7311, 0.0026, 0.7502], ["Ti", 0.752, 0.9365, 0.6129], ["O", 0.079, 0.1121, 0.8853], ["N", 0.6113, 0.0309, 0.874], ["N", 0.2714, 0.2017, 0.5184], ["O", 0.4823, 0.1745, 0.949], ["Ta", 0.655, 0.7173, 0.5293], ["Ti", 0.2423, 0.7154, 0.9472], ["O", 0.7573, 0.0305, 0.5685], ["O", 0.2188, 0.9497, 0.8879], ["O", 0.9907, 0.1791, 0.5549], ["Ti", 0.3833, 0.3195, 0.5265], ["Ta", 0.6523, 0.061, 0.7071], ["Ti", 0.2344, 0.3245, 0.7646], ["Ti", 0.3535, 0.9012, 0.8769], ["O", 0.5344, 0.4212, 0.9095], ["O", 0.5304, 0.994, 0.8022], ["Ti", 0.0928, 0.9788, 0.86], ["Ti", 0.9735, 0.234, 0.7819], ["Ti", 0.6311, 0.5325, 0.7767], ["O", 0.6112, 0.4523, 0.5152], ["O", 0.1696, 0.636, 0.4803], ["Ta", 0.6046, 0.921, 0.9187], ["O", 0.5148, 0.7951, 0.5263], ["N", 0.8328, 0.1113, 0.8941], ["Ti", 0.5521, 0.6803, 0.9052], ["Ti", 0.2252, 0.7145, 0.848], ["N", 0.7056, 0.4217, 0.5856], ["Ta", 0.8201, 0.3843, 0.9408], ["O", 0.2918, 0.2199, 0.9054], ["O", 0.5567, 0.913, 0.7079], ["O", 0.9257, 0.637, 0.8694], ["Ta", 0.8612, 0.9777, 0.7827], ["Ti", 0.0036, 0.8026, 0.6415], ["O", 0.1278, 0.8899, 0.6379], ["Ta", 0.2551, 0.9132, 0.7818], ["O", 0.1543, 0.825, 0.7536], ["N", 0.7407, 0.2547, 0.5201], ["O", 0.0947, 0.1488, 0.4799], ["O", 0.2792, 0.6101, 0.8135], ["O", 0.3173, 0.0278, 0.7486], ["O", 0.9617, 0.7385, 0.688], ["O", 0.8881, 0.9056, 0.9816], ["O", 0.5764, 0.7917, 0.9486], ["Ti", 0.0414, 0.7619, 0.781], ["N", 0.4771, 0.6157, 0.9494], ["Ti", 0.6102, 0.8904, 0.8252], ["Ti", 0.3541, 0.0984, 0.5471], ["Ti", 0.8196, 0.6067, 0.914], ["O", 0.2781, 0.0521, 0.9615], ["Ta", 0.5583, 0.4862, 0.587], ["Ti", 0.3638, 0.7373, 0.7022], ["O", 0.3281, 0.8075, 0.9804], ["O", 0.8614, 0.0579, 0.503], ["Ti", 0.6021, 0.5178, 0.6909], ["O", 0.9808, 0.6811, 0.6077], ["O", 0.375, 0.4116, 0.7878], ["O", 0.9926, 0.4657, 0.8203], ["Ti", 0.8153, 0.3652, 0.6219], ["N", 0.7408, 0.8374, 0.5039], ["O", 0.8146, 0.2319, 0.5999], ["Ta", 0.4062, 0.9791, 0.7058], ["O", 0.3932, 0.0654, 0.8625], ["O", 0.7032, 0.0199, 0.6569], ["O", 0.4611, 0.6131, 0.8677], ["Ti", 0.4707, 0.3195, 0.761], ["O", 0.6694, 0.0311, 0.9532], ["O", 0.7102, 0.2683, 0.9448], ["O", 0.3049, 0.67, 0.5424], ["Ta", 0.258, 0.9594, 0.6219], ["N", 0.091, 0.3572, 0.8841], ["N", 0.5844, 0.424, 0.7367], ["O", 0.6057, 0.2307, 0.8684], ["O", 0.6229, 0.7971, 0.7824], ["O", 0.0695, 0.9824, 0.5219], ["O", 0.947, 0.0008, 0.8302], ["O", 0.5048, 0.1059, 0.7081], ["O", 0.3548, 0.8529, 0.6677], ["Ti", 0.6138, 0.7678, 0.7286], ["Ti", 0.8463, 0.1616, 0.5522], ["N", 0.0928, 0.7847, 0.8349], ["Ti", 0.3722, 0.1009, 0.926], ["O", 0.8801, 0.345, 0.7619], ["O", 0.3027, 0.8299, 0.4847], ["N", 0.097, 0.754, 0.9465], ["Ti", 0.9097, 0.5058, 0.777], ["O", 0.9303, 0.4803, 0.9151], ["Ta", 0.413, 0.5377, 0.8225], ["O", 0.9479, 0.2678, 0.9416], ["N", 0.0171, 0.6213, 0.7596], ["N", 0.6445, 0.6442, 0.4801], ["O", 0.4431, 0.9526, 0.9223], ["Ta", 0.7932, 0.3427, 0.7109], ["O", 0.3769, 0.8374, 0.7424], ["O", 0.9237, 0.8499, 0.7657], ["Ti", 0.7347, 0.9853, 0.5129], ["O", 0.8593, 0.5067, 0.7184], ["O", 0.244, 0.6515, 0.7071], ["O", 0.5664, 0.6265, 0.5687], ["O", 0.7606, 0.9354, 0.8257], ["O", 0.8616, 0.3758, 0.9986], ["O", 0.1596, 0.0052, 0.8102], ["O", 0.7622, 0.3955, 0.8832], ["O", 0.1787, 0.4511, 0.7427], ["Ta", 0.6902, 0.1459, 0.911], ["O", 0.8944, 0.7158, 0.9375], ["O", 0.5278, 0.5035, 0.6418], ["N", 0.3835, 0.3932, 0.9742], ["N", 0.2248, 0.0645, 0.5821], ["O", 0.4817, 0.2949, 0.4868], ["Ta", 0.3667, 0.8072, 0.5338], ["N", 0.8809, 0.8659, 0.6211], ["O", 0.5128, 0.2193, 0.7952], ["O", 0.0734, 0.5334, 0.6682], ["O", 0.0503, 0.4965, 0.5174], ["O", 0.1582, 0.5412, 0.5845], ["O", 0.1306, 0.6149, 0.8811], ["O", 0.3013, 0.7571, 0.8966], ["Ti", 0.7431, 0.4142, 0.5296], ["Ti", 0.4099, 0.4873, 0.9316], ["Ti", 0.8475, 0.9651, 0.8768], ["O", 0.8879, 0.3044, 0.6732], ["O", 0.7116, 0.2073, 0.7142], ["O", 0.2394, 0.278, 0.8189], ["O", 0.9338, 0.4392, 0.6042], ["Ti", 0.9923, 0.2265, 0.8884], ["Ta", 0.2394, 0.324, 0.8716], ["O", 0.5004, 0.6097, 0.7841], ["O", 0.4996, 0.6789, 0.6989], ["O", 0.9511, 0.2371, 0.8346], ["N", 0.3242, 0.8399, 0.8255], ["Ti", 0.1248, 0.569, 0.7187], ["O", 0.259, 0.5675, 0.955], ["N", 0.6761, 0.6142, 0.7275], ["O", 0.5693, 0.4472, 0.8232], ["O", 0.7484, 0.8742, 0.901], ["O", 0.3325, 0.048, 0.6611], ["O", 0.3382, 0.8717, 0.5861], ["Ti", 0.0148, 0.7404, 0.8971], ["O", 0.9812, 0.895, 0.8918], ["N", 0.6127, 0.0674, 0.4936], ["O", 0.3476, 0.2721, 0.7351], ["O", 0.9201, 0.108, 0.7607], ["O", 0.4031, 0.984, 0.5168], ["Ti", 0.6215, 0.3816, 0.8704], ["O", 0.1047, 0.2499, 0.7593], ["O", 0.2835, 0.4364, 0.5108], ["O", 0.54, 0.8229, 0.8702], ["O", 0.7775, 0.5422, 0.7951], ["Ti", 0.5168, 0.1104, 0.8383], ["Ta", 0.1943, 0.5509, 0.5259], ["Ti", 0.5814, 0.2062, 0.5147], ["N", 0.4719, 0.1935, 0.554], ["N", 0.7558, 0.5201, 0.9565], ["Ti", 0.1172, 0.1105, 0.5373], ["O", 0.6852, 0.6366, 0.8905], ["O", 0.4382, 0.41, 0.568], ["O", 0.8505, 0.4134, 0.4858], ["Ta", 0.8233, 0.6585, 0.6978], ["O", 0.7849, 0.645, 0.555], ["O", 0.3337, 0.4461, 0.8732], ["O", 0.7456, 0.7964, 0.7067]]}, "definitions": "The barrier for holes is the channel's valence edge less the insulator's, and that for electrons is the insulator's conduction edge less the channel's. By our own rule, the glass's valence edge passes over one filled level for every 20 anions, which in oxides usually puts it 0.2 to 0.7 eV under the highest, and with nitrogen can put it further. Its conduction edge passes over up to as many empty levels that are spread over fewer than ten atoms.", "run_times": ["r²SCAN and HSE06 on the channel's crystal in our DFT code (8 atoms): 64 s on 16 vCPUs (AMD EPYC).", "melt, quench and vibrations of the glass with PET-MAD, 6 runs (109 atoms): 1,966 to 2,389 s each on 4 vCPUs (AMD EPYC).", "r²SCAN relaxation of the glass in our DFT code, 6 runs (109 atoms): 270 to 823 s each on 16 vCPUs (AMD EPYC).", "levels of the glass in our DFT code, once with HSE06 and twice with dielectric-dependent PBE0, 6 runs (109 atoms): 324 to 640 s each on 16 vCPUs (AMD EPYC, Intel Xeon).", "melt and quench of the insulator on the channel with PET-MAD, 10 runs (256 atoms): 622 to 1,309 s each on 16 vCPUs (AMD EPYC, Intel Xeon).", "r²SCAN relaxation of the stack in our DFT code, 10 runs (256 atoms): 350 to 679 s each on 16 vCPUs (AMD EPYC, Intel Xeon)."]}